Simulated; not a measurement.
{"series": "Ni(CH2CHCH2)2* → Ni(CH2CHCH2)(CH2CCH2)* + H*, on the clean faces of conductors", "what_changes": "the face", "about": "These values are gathered from the members' own records, and the series may have further members that aren't given here. A pair of members is compared in the methods that have both. The methods disagree on it if two put it in opposite orders, each by more than any stated margin, and it's otherwise too close to tell if one is within that margin. Signs are counted likewise. A percentage is null where the mean size is within the margin. Agreement between methods doesn't show that they're right.", "quantities": [{"quantity": "the reaction's energy, in eV", "methods_and_checks": ["Plane-wave PAW DFT. rev-vdW-DF2 made the structures and vibrations, from starts that learned potentials proposed, and r²SCAN+rVV10, optB88-vdW and RPBE are single points on those structures. optB88-vdW is close kin to rev-vdW-DF2, so their agreement shows little, and RPBE has no dispersion, so it binds large fragments too weakly. A star marks what is adsorbed. Each fragment is alone in its cell on a clean face, where a film that grows is crowded and rough. Energies are electronic, with no zero-point energy unless they say so. Against 9 binding energies of H, O and small molecules on Ru, Rh and Ir, derived from measurements, the mean absolute error was 0.33 eV (29% of the mean size) in rev-vdW-DF2, 0.49 (43%) in r²SCAN+rVV10, 0.33 (29%) in optB88-vdW and 0.29 (25%) in RPBE. In rev-vdW-DF2, all of them were too strong. RPBE's error is mostly that of NH₃ and two alkanes, which it binds too weakly or not at all. In rev-vdW-DF2, 7 differences between them of over 0.2 eV (0.61 on average) were 25% off, and 100% had the right sign. So rev-vdW-DF2 missed our pass mark (0.2 eV and 25%, with differences under 50% off and 85% right in sign). Trends between faces are barely tested. No measured case had a halogen, a precursor or a large ligand, or was on Mo or a compound. In all 26 whole reactions that were checked against tabulated enthalpies (of metal halides, carbonyls and RuO₄), all four methods put the way from the gaseous precursor to the film too far uphill, by a mean 1.6 to 1.9 eV a molecule (47% to 57% of the mean size). Their spread doesn't show this error, and how it's shared among the steps is unknown."], "members": [{"member": "NiSi₂(111)", "rev-vdW-DF2": 0.21, "r²SCAN+rVV10": 0.1, "optB88-vdW": 0.23, "RPBE": 0.28}, {"member": "δ-Ni₂Si(100)", "rev-vdW-DF2": 0.39, "r²SCAN+rVV10": 0.41, "optB88-vdW": 0.41, "RPBE": 0.38}], "agreement": {"margin": 0.05, "all methods but RPBE": {"on_each_member's_sign": {"agree": 2, "disagree": 0}, "on_each_pair's_order": {"agree": 1, "disagree": 0}}, "all methods": {"on_each_member's_sign": {"agree": 2, "disagree": 0}, "on_each_pair's_order": {"agree": 1, "disagree": 0}}, "r²SCAN+rVV10 against rev-vdW-DF2": {"on_each_member's_sign": {"agree": 2, "disagree": 0}, "on_each_pair's_order": {"agree": 1, "disagree": 0}, "mean_difference": -0.045, "mean_absolute_difference_as_percent_of_the_mean_size": 21.7, "mean_absolute_difference_in_changes_between_members_as_percent_of_their_mean_size": 72.2}, "optB88-vdW against rev-vdW-DF2": {"on_each_member's_sign": {"agree": 2, "disagree": 0}, "on_each_pair's_order": {"agree": 1, "disagree": 0}, "mean_difference": 0.02, "mean_absolute_difference_as_percent_of_the_mean_size": 6.7, "mean_absolute_difference_in_changes_between_members_as_percent_of_their_mean_size": 0.0}, "RPBE against rev-vdW-DF2": {"on_each_member's_sign": {"agree": 2, "disagree": 0}, "on_each_pair's_order": {"agree": 1, "disagree": 0}, "mean_difference": 0.03, "mean_absolute_difference_as_percent_of_the_mean_size": 13.3, "mean_absolute_difference_in_changes_between_members_as_percent_of_their_mean_size": 44.4}}}, {"quantity": "the barrier, as the rise from the reactants to the highest of them, the top and the products, in eV", "methods_and_checks": ["Plane-wave PAW DFT. rev-vdW-DF2 made the structures and vibrations, from starts that learned potentials proposed, and r²SCAN+rVV10, optB88-vdW and RPBE are single points on those structures. optB88-vdW is close kin to rev-vdW-DF2, so their agreement shows little, and RPBE has no dispersion, so it binds large fragments too weakly. A star marks what is adsorbed. Each fragment is alone in its cell on a clean face, where a film that grows is crowded and rough. Energies are electronic, with no zero-point energy unless they say so. Against 15 barriers of small molecules on Ru, Rh, Ir and NiAl, derived from measurements (three are those of functionals that match molecular beams, one of them RPBE), the mean absolute error was 0.41 eV (46% of the mean size) in rev-vdW-DF2, 0.50 (55%) in r²SCAN+rVV10, 0.35 (39%) in optB88-vdW and 0.16 (18%) in RPBE. On average rev-vdW-DF2 put the 7 from the gas 0.56 eV (77%) too low, the 5 splittings on the surface 0.29 eV (31%) too low and the 3 recombinations 0.28 eV (22%) too high. In rev-vdW-DF2, 29 differences between them of over 0.2 eV (0.87 on average) were 58% off, and 86% had the right sign. So rev-vdW-DF2 missed our pass mark (0.2 eV and 25%, with differences under 50% off and 85% right in sign). RPBE met it. Trends between faces are barely tested. No measured case had a halogen, a precursor or a large ligand, or was on Mo or a silicide. In all 26 whole reactions that were checked against tabulated enthalpies (of metal halides, carbonyls and RuO₄), all four methods put the way from the gaseous precursor to the film too far uphill, by a mean 1.6 to 1.9 eV a molecule (47% to 57% of the mean size). Their spread doesn't show this error, and how it's shared among the steps is unknown."], "members": [{"member": "NiSi₂(111)", "rev-vdW-DF2": 1.43, "r²SCAN+rVV10": 1.5, "optB88-vdW": 1.45, "RPBE": 1.41}, {"member": "δ-Ni₂Si(100)", "rev-vdW-DF2": 0.98, "r²SCAN+rVV10": 0.97, "optB88-vdW": 1.05, "RPBE": 1.13}], "agreement": {"margin": 0.05, "all methods but RPBE": {"on_each_member's_sign": {"agree": 2, "disagree": 0}, "on_each_pair's_order": {"agree": 1, "disagree": 0}}, "all methods": {"on_each_member's_sign": {"agree": 2, "disagree": 0}, "on_each_pair's_order": {"agree": 1, "disagree": 0}}, "r²SCAN+rVV10 against rev-vdW-DF2": {"on_each_member's_sign": {"agree": 2, "disagree": 0}, "on_each_pair's_order": {"agree": 1, "disagree": 0}, "mean_difference": 0.03, "mean_absolute_difference_as_percent_of_the_mean_size": 3.3, "mean_absolute_difference_in_changes_between_members_as_percent_of_their_mean_size": 17.8}, "optB88-vdW against rev-vdW-DF2": {"on_each_member's_sign": {"agree": 2, "disagree": 0}, "on_each_pair's_order": {"agree": 1, "disagree": 0}, "mean_difference": 0.045, "mean_absolute_difference_as_percent_of_the_mean_size": 3.7, "mean_absolute_difference_in_changes_between_members_as_percent_of_their_mean_size": 11.1}, "RPBE against rev-vdW-DF2": {"on_each_member's_sign": {"agree": 2, "disagree": 0}, "on_each_pair's_order": {"agree": 1, "disagree": 0}, "mean_difference": 0.065, "mean_absolute_difference_as_percent_of_the_mean_size": 7.1, "mean_absolute_difference_in_changes_between_members_as_percent_of_their_mean_size": 37.8}}}]}